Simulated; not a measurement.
{"series": "dissociative adsorption, as the cover of the other sites changes (reaction: PH₃(g) → PH₂* + H*; crystal: Si; face: (001)-2×1 with rebonded SB steps; at the two atoms of the upper terrace's last dimer (bare Si and bare Si))", "what_changes": "the cover of the other sites", "about": "These values are gathered from the members' own records, and the series may have further members that aren't given here. A pair of members is compared in the methods that have both. The methods disagree on it if two put it in opposite orders, each by more than any stated margin, and it's otherwise too close to tell if one is within that margin. Signs are counted likewise. A percentage is null where the mean size is within the margin. Agreement between methods doesn't show that they're right.", "quantities": [{"quantity": "the barrier from the lowest earlier minimum on the surface to the saddle, in eV", "methods_and_checks": [{"for": ["H"], "about": "Plane-wave PAW DFT on slabs in the DFT code, with no zero-point terms. A learned potential proposed the structures, r²SCAN+rVV10 converged them, and any other method is a single point on those. This sort of step missed our check against measurements. Against 3 measured activation energies of hydrides' and HCl's sticking on Si(001) and Ge(001), with zero-point terms added and the lowest of our mechanisms for each, r²SCAN+rVV10 was off by 0.33 eV on average (98% of their mean size), and too low in each. On the same structures the error was 0.26 eV (77%) in HSE06-D3(BJ), 0.21 eV (62%) in rev-vdW-DF2, 0.19 eV (57%) in RPBE. An apparent activation energy of sticking is only a rough measure of the saddle's energy from the gas. RPBE has no dispersion term, so can put a state that dispersion binds, as it does a large adsorbed molecule, far too high. The methods' agreement is therefore also counted without it. A value “on a cluster” is a hybrid's on the slab, corrected to the named method on a cluster that is cut from it, and so isn't independent of that hybrid's."}, {"for": ["none"], "about": "Plane-wave PAW DFT on slabs in the DFT code, with no zero-point terms. A learned potential proposed the structures, r²SCAN+rVV10 converged them, and any other method is a single point on those. This sort of step missed our check against measurements. Against 3 measured activation energies of hydrides' and HCl's sticking on Si(001) and Ge(001), with zero-point terms added and the lowest of our mechanisms for each, r²SCAN+rVV10 was off by 0.33 eV on average (98% of their mean size), and too low in each. On the same structures the error was 0.26 eV (77%) in HSE06-D3(BJ), 0.21 eV (62%) in rev-vdW-DF2, 0.19 eV (57%) in RPBE. An apparent activation energy of sticking is only a rough measure of the saddle's energy from the gas. RPBE has no dispersion term, so can put a state that dispersion binds, as it does a large adsorbed molecule, far too high. The methods' agreement is therefore also counted without it."}], "members": [{"member": "H", "r²SCAN+rVV10": 0.55, "CCSD(T) on a cluster": 0.71, "HSE06-D3(BJ)": 0.58, "rev-vdW-DF2": 0.53, "RPBE": 0.52, "ωB97M-V on a cluster": 0.78}, {"member": "none", "note": "Its own record lists a doubt. In one of its states a bare dimer is flat, and the methods disagree on what that costs.", "r²SCAN+rVV10": 0.85, "HSE06-D3(BJ)": 0.87, "rev-vdW-DF2": 0.77, "RPBE": 0.71}], "agreement": {"margin": 0.03, "all methods but CCSD(T) on a cluster and RPBE and ωB97M-V on a cluster": {"on_each_member's_sign": {"agree": 2, "disagree": 0}, "on_each_pair's_order": {"agree": 1, "disagree": 0}}, "all methods": {"on_each_member's_sign": {"agree": 2, "disagree": 0}, "on_each_pair's_order": {"agree": 1, "disagree": 0}}, "HSE06-D3(BJ) against r²SCAN+rVV10": {"on_each_member's_sign": {"agree": 2, "disagree": 0}, "on_each_pair's_order": {"agree": 1, "disagree": 0}, "mean_difference": 0.025, "mean_absolute_difference_as_percent_of_the_mean_size": 3.6, "mean_absolute_difference_in_changes_between_members_as_percent_of_their_mean_size": 3.3}, "rev-vdW-DF2 against r²SCAN+rVV10": {"on_each_member's_sign": {"agree": 2, "disagree": 0}, "on_each_pair's_order": {"agree": 1, "disagree": 0}, "mean_difference": -0.05, "mean_absolute_difference_as_percent_of_the_mean_size": 7.1, "mean_absolute_difference_in_changes_between_members_as_percent_of_their_mean_size": 20.0}, "RPBE against r²SCAN+rVV10": {"on_each_member's_sign": {"agree": 2, "disagree": 0}, "on_each_pair's_order": {"agree": 1, "disagree": 0}, "mean_difference": -0.085, "mean_absolute_difference_as_percent_of_the_mean_size": 12.1, "mean_absolute_difference_in_changes_between_members_as_percent_of_their_mean_size": 36.7}}}, {"quantity": "the largest rise on the whole way from the reactants to the products, any desorption included, in eV", "methods_and_checks": [{"for": ["H"], "about": "Plane-wave PAW DFT on slabs in the DFT code, with no zero-point terms. A learned potential proposed the structures, r²SCAN+rVV10 converged them, and any other method is a single point on those. This sort of step missed our check against measurements. Against 3 measured activation energies of hydrides' and HCl's sticking on Si(001) and Ge(001), with zero-point terms added and the lowest of our mechanisms for each, r²SCAN+rVV10 was off by 0.33 eV on average (98% of their mean size), and too low in each. On the same structures the error was 0.26 eV (77%) in HSE06-D3(BJ), 0.21 eV (62%) in rev-vdW-DF2, 0.19 eV (57%) in RPBE. An apparent activation energy of sticking is only a rough measure of the saddle's energy from the gas. RPBE has no dispersion term, so can put a state that dispersion binds, as it does a large adsorbed molecule, far too high. The methods' agreement is therefore also counted without it. A value “on a cluster” is a hybrid's on the slab, corrected to the named method on a cluster that is cut from it, and so isn't independent of that hybrid's."}, {"for": ["none"], "about": "Plane-wave PAW DFT on slabs in the DFT code, with no zero-point terms. A learned potential proposed the structures, r²SCAN+rVV10 converged them, and any other method is a single point on those. This sort of step missed our check against measurements. Against 3 measured activation energies of hydrides' and HCl's sticking on Si(001) and Ge(001), with zero-point terms added and the lowest of our mechanisms for each, r²SCAN+rVV10 was off by 0.33 eV on average (98% of their mean size), and too low in each. On the same structures the error was 0.26 eV (77%) in HSE06-D3(BJ), 0.21 eV (62%) in rev-vdW-DF2, 0.19 eV (57%) in RPBE. An apparent activation energy of sticking is only a rough measure of the saddle's energy from the gas. RPBE has no dispersion term, so can put a state that dispersion binds, as it does a large adsorbed molecule, far too high. The methods' agreement is therefore also counted without it."}], "members": [{"member": "H", "r²SCAN+rVV10": 0.55, "CCSD(T) on a cluster": 0.71, "HSE06-D3(BJ)": 0.58, "rev-vdW-DF2": 0.53, "RPBE": 0.52, "ωB97M-V on a cluster": 0.78}, {"member": "none", "note": "Its own record lists a doubt. In one of its states a bare dimer is flat, and the methods disagree on what that costs.", "r²SCAN+rVV10": 0.85, "HSE06-D3(BJ)": 0.87, "rev-vdW-DF2": 0.77, "RPBE": 0.71}], "agreement": {"margin": 0.03, "all methods but CCSD(T) on a cluster and RPBE and ωB97M-V on a cluster": {"on_each_member's_sign": {"agree": 2, "disagree": 0}, "on_each_pair's_order": {"agree": 1, "disagree": 0}}, "all methods": {"on_each_member's_sign": {"agree": 2, "disagree": 0}, "on_each_pair's_order": {"agree": 1, "disagree": 0}}, "HSE06-D3(BJ) against r²SCAN+rVV10": {"on_each_member's_sign": {"agree": 2, "disagree": 0}, "on_each_pair's_order": {"agree": 1, "disagree": 0}, "mean_difference": 0.025, "mean_absolute_difference_as_percent_of_the_mean_size": 3.6, "mean_absolute_difference_in_changes_between_members_as_percent_of_their_mean_size": 3.3}, "rev-vdW-DF2 against r²SCAN+rVV10": {"on_each_member's_sign": {"agree": 2, "disagree": 0}, "on_each_pair's_order": {"agree": 1, "disagree": 0}, "mean_difference": -0.05, "mean_absolute_difference_as_percent_of_the_mean_size": 7.1, "mean_absolute_difference_in_changes_between_members_as_percent_of_their_mean_size": 20.0}, "RPBE against r²SCAN+rVV10": {"on_each_member's_sign": {"agree": 2, "disagree": 0}, "on_each_pair's_order": {"agree": 1, "disagree": 0}, "mean_difference": -0.085, "mean_absolute_difference_as_percent_of_the_mean_size": 12.1, "mean_absolute_difference_in_changes_between_members_as_percent_of_their_mean_size": 36.7}}}, {"quantity": "the saddle's energy from the gas, in eV", "methods_and_checks": [{"for": ["H"], "about": "Plane-wave PAW DFT on slabs in the DFT code, with no zero-point terms. A learned potential proposed the structures, r²SCAN+rVV10 converged them, and any other method is a single point on those. This sort of step missed our check against measurements. Against 3 measured activation energies of hydrides' and HCl's sticking on Si(001) and Ge(001), with zero-point terms added and the lowest of our mechanisms for each, r²SCAN+rVV10 was off by 0.33 eV on average (98% of their mean size), and too low in each. On the same structures the error was 0.26 eV (77%) in HSE06-D3(BJ), 0.21 eV (62%) in rev-vdW-DF2, 0.19 eV (57%) in RPBE. An apparent activation energy of sticking is only a rough measure of the saddle's energy from the gas. RPBE has no dispersion term, so can put a state that dispersion binds, as it does a large adsorbed molecule, far too high. The methods' agreement is therefore also counted without it. A value “on a cluster” is a hybrid's on the slab, corrected to the named method on a cluster that is cut from it, and so isn't independent of that hybrid's."}, {"for": ["none"], "about": "Plane-wave PAW DFT on slabs in the DFT code, with no zero-point terms. A learned potential proposed the structures, r²SCAN+rVV10 converged them, and any other method is a single point on those. This sort of step missed our check against measurements. Against 3 measured activation energies of hydrides' and HCl's sticking on Si(001) and Ge(001), with zero-point terms added and the lowest of our mechanisms for each, r²SCAN+rVV10 was off by 0.33 eV on average (98% of their mean size), and too low in each. On the same structures the error was 0.26 eV (77%) in HSE06-D3(BJ), 0.21 eV (62%) in rev-vdW-DF2, 0.19 eV (57%) in RPBE. An apparent activation energy of sticking is only a rough measure of the saddle's energy from the gas. RPBE has no dispersion term, so can put a state that dispersion binds, as it does a large adsorbed molecule, far too high. The methods' agreement is therefore also counted without it."}], "members": [{"member": "H", "r²SCAN+rVV10": -0.38, "CCSD(T) on a cluster": -0.08, "HSE06-D3(BJ)": -0.45, "rev-vdW-DF2": -0.31, "RPBE": 0.0, "ωB97M-V on a cluster": -0.16}, {"member": "none", "note": "Its own record lists a doubt. In one of its states a bare dimer is flat, and the methods disagree on what that costs.", "r²SCAN+rVV10": -0.43, "HSE06-D3(BJ)": -0.54, "rev-vdW-DF2": -0.34, "RPBE": -0.03}], "agreement": {"margin": 0.03, "all methods but CCSD(T) on a cluster and RPBE and ωB97M-V on a cluster": {"on_each_member's_sign": {"agree": 2, "disagree": 0}, "on_each_pair's_order": {"agree": 0, "disagree": 0, "too_close_to_tell": 1}}, "all methods": {"on_each_member's_sign": {"agree": 0, "disagree": 0, "too_close_to_tell": 2}, "on_each_pair's_order": {"agree": 0, "disagree": 0, "too_close_to_tell": 1}}, "HSE06-D3(BJ) against r²SCAN+rVV10": {"on_each_member's_sign": {"agree": 2, "disagree": 0}, "on_each_pair's_order": {"agree": 1, "disagree": 0}, "mean_difference": -0.09, "mean_absolute_difference_as_percent_of_the_mean_size": 22.2, "mean_absolute_difference_in_changes_between_members_as_percent_of_their_mean_size": 80.0}, "rev-vdW-DF2 against r²SCAN+rVV10": {"on_each_member's_sign": {"agree": 2, "disagree": 0}, "on_each_pair's_order": {"agree": 0, "disagree": 0, "too_close_to_tell": 1}, "mean_difference": 0.08, "mean_absolute_difference_as_percent_of_the_mean_size": 19.8, "mean_absolute_difference_in_changes_between_members_as_percent_of_their_mean_size": 40.0}, "RPBE against r²SCAN+rVV10": {"on_each_member's_sign": {"agree": 0, "disagree": 0, "too_close_to_tell": 2}, "on_each_pair's_order": {"agree": 0, "disagree": 0, "too_close_to_tell": 1}, "mean_difference": 0.39, "mean_absolute_difference_as_percent_of_the_mean_size": 96.3, "mean_absolute_difference_in_changes_between_members_as_percent_of_their_mean_size": 40.0}}}, {"quantity": "the adsorption energy, in eV", "methods_and_checks": [{"for": ["H"], "about": "Plane-wave PAW DFT on slabs in the DFT code, with no zero-point terms. A learned potential proposed the structures, r²SCAN+rVV10 converged them, and any other method is a single point on those. This sort of step missed our check against measurements. Against 3 measured activation energies of hydrides' and HCl's sticking on Si(001) and Ge(001), with zero-point terms added and the lowest of our mechanisms for each, r²SCAN+rVV10 was off by 0.33 eV on average (98% of their mean size), and too low in each. On the same structures the error was 0.26 eV (77%) in HSE06-D3(BJ), 0.21 eV (62%) in rev-vdW-DF2, 0.19 eV (57%) in RPBE. An apparent activation energy of sticking is only a rough measure of the saddle's energy from the gas. RPBE has no dispersion term, so can put a state that dispersion binds, as it does a large adsorbed molecule, far too high. The methods' agreement is therefore also counted without it. A value “on a cluster” is a hybrid's on the slab, corrected to the named method on a cluster that is cut from it, and so isn't independent of that hybrid's."}, {"for": ["none"], "about": "Plane-wave PAW DFT on slabs in the DFT code, with no zero-point terms. A learned potential proposed the structures, r²SCAN+rVV10 converged them, and any other method is a single point on those. This sort of step missed our check against measurements. Against 3 measured activation energies of hydrides' and HCl's sticking on Si(001) and Ge(001), with zero-point terms added and the lowest of our mechanisms for each, r²SCAN+rVV10 was off by 0.33 eV on average (98% of their mean size), and too low in each. On the same structures the error was 0.26 eV (77%) in HSE06-D3(BJ), 0.21 eV (62%) in rev-vdW-DF2, 0.19 eV (57%) in RPBE. An apparent activation energy of sticking is only a rough measure of the saddle's energy from the gas. RPBE has no dispersion term, so can put a state that dispersion binds, as it does a large adsorbed molecule, far too high. The methods' agreement is therefore also counted without it."}], "members": [{"member": "H", "r²SCAN+rVV10": -0.92, "CCSD(T) on a cluster": -0.79, "HSE06-D3(BJ)": -1.03, "rev-vdW-DF2": -0.84, "RPBE": -0.53, "ωB97M-V on a cluster": -0.94}, {"member": "none", "note": "Its own record lists a doubt. In one of its states a bare dimer is flat, and the methods disagree on what that costs.", "r²SCAN+rVV10": -1.28, "HSE06-D3(BJ)": -1.41, "rev-vdW-DF2": -1.11, "RPBE": -0.74}], "agreement": {"margin": 0.03, "all methods but CCSD(T) on a cluster and RPBE and ωB97M-V on a cluster": {"on_each_member's_sign": {"agree": 2, "disagree": 0}, "on_each_pair's_order": {"agree": 1, "disagree": 0}}, "all methods": {"on_each_member's_sign": {"agree": 2, "disagree": 0}, "on_each_pair's_order": {"agree": 1, "disagree": 0}}, "HSE06-D3(BJ) against r²SCAN+rVV10": {"on_each_member's_sign": {"agree": 2, "disagree": 0}, "on_each_pair's_order": {"agree": 1, "disagree": 0}, "mean_difference": -0.12, "mean_absolute_difference_as_percent_of_the_mean_size": 10.9, "mean_absolute_difference_in_changes_between_members_as_percent_of_their_mean_size": 5.6}, "rev-vdW-DF2 against r²SCAN+rVV10": {"on_each_member's_sign": {"agree": 2, "disagree": 0}, "on_each_pair's_order": {"agree": 1, "disagree": 0}, "mean_difference": 0.125, "mean_absolute_difference_as_percent_of_the_mean_size": 11.4, "mean_absolute_difference_in_changes_between_members_as_percent_of_their_mean_size": 25.0}, "RPBE against r²SCAN+rVV10": {"on_each_member's_sign": {"agree": 2, "disagree": 0}, "on_each_pair's_order": {"agree": 1, "disagree": 0}, "mean_difference": 0.465, "mean_absolute_difference_as_percent_of_the_mean_size": 42.3, "mean_absolute_difference_in_changes_between_members_as_percent_of_their_mean_size": 41.7}}}, {"quantity": "the reaction energy, in eV", "methods_and_checks": [{"for": ["H"], "about": "Plane-wave PAW DFT on slabs in the DFT code, with no zero-point terms. A learned potential proposed the structures, r²SCAN+rVV10 converged them, and any other method is a single point on those. This sort of step missed our check against measurements. Against 3 measured activation energies of hydrides' and HCl's sticking on Si(001) and Ge(001), with zero-point terms added and the lowest of our mechanisms for each, r²SCAN+rVV10 was off by 0.33 eV on average (98% of their mean size), and too low in each. On the same structures the error was 0.26 eV (77%) in HSE06-D3(BJ), 0.21 eV (62%) in rev-vdW-DF2, 0.19 eV (57%) in RPBE. An apparent activation energy of sticking is only a rough measure of the saddle's energy from the gas. RPBE has no dispersion term, so can put a state that dispersion binds, as it does a large adsorbed molecule, far too high. The methods' agreement is therefore also counted without it. A value “on a cluster” is a hybrid's on the slab, corrected to the named method on a cluster that is cut from it, and so isn't independent of that hybrid's."}, {"for": ["none"], "about": "Plane-wave PAW DFT on slabs in the DFT code, with no zero-point terms. A learned potential proposed the structures, r²SCAN+rVV10 converged them, and any other method is a single point on those. This sort of step missed our check against measurements. Against 3 measured activation energies of hydrides' and HCl's sticking on Si(001) and Ge(001), with zero-point terms added and the lowest of our mechanisms for each, r²SCAN+rVV10 was off by 0.33 eV on average (98% of their mean size), and too low in each. On the same structures the error was 0.26 eV (77%) in HSE06-D3(BJ), 0.21 eV (62%) in rev-vdW-DF2, 0.19 eV (57%) in RPBE. An apparent activation energy of sticking is only a rough measure of the saddle's energy from the gas. RPBE has no dispersion term, so can put a state that dispersion binds, as it does a large adsorbed molecule, far too high. The methods' agreement is therefore also counted without it."}], "members": [{"member": "H", "r²SCAN+rVV10": -2.35, "CCSD(T) on a cluster": -2.27, "HSE06-D3(BJ)": -2.4, "rev-vdW-DF2": -2.16, "RPBE": -1.88, "ωB97M-V on a cluster": -2.44}, {"member": "none", "note": "Its own record lists a doubt. In one of its states a bare dimer is flat, and the methods disagree on what that costs.", "r²SCAN+rVV10": -2.24, "HSE06-D3(BJ)": -2.32, "rev-vdW-DF2": -2.02, "RPBE": -1.71}], "agreement": {"margin": 0.03, "all methods but CCSD(T) on a cluster and RPBE and ωB97M-V on a cluster": {"on_each_member's_sign": {"agree": 2, "disagree": 0}, "on_each_pair's_order": {"agree": 1, "disagree": 0}}, "all methods": {"on_each_member's_sign": {"agree": 2, "disagree": 0}, "on_each_pair's_order": {"agree": 1, "disagree": 0}}, "HSE06-D3(BJ) against r²SCAN+rVV10": {"on_each_member's_sign": {"agree": 2, "disagree": 0}, "on_each_pair's_order": {"agree": 1, "disagree": 0}, "mean_difference": -0.065, "mean_absolute_difference_as_percent_of_the_mean_size": 2.8, "mean_absolute_difference_in_changes_between_members_as_percent_of_their_mean_size": 27.3}, "rev-vdW-DF2 against r²SCAN+rVV10": {"on_each_member's_sign": {"agree": 2, "disagree": 0}, "on_each_pair's_order": {"agree": 1, "disagree": 0}, "mean_difference": 0.205, "mean_absolute_difference_as_percent_of_the_mean_size": 8.9, "mean_absolute_difference_in_changes_between_members_as_percent_of_their_mean_size": 27.3}, "RPBE against r²SCAN+rVV10": {"on_each_member's_sign": {"agree": 2, "disagree": 0}, "on_each_pair's_order": {"agree": 1, "disagree": 0}, "mean_difference": 0.5, "mean_absolute_difference_as_percent_of_the_mean_size": 21.8, "mean_absolute_difference_in_changes_between_members_as_percent_of_their_mean_size": 54.5}}}]}